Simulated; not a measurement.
{"formula": "RbLi2PuCl6", "space_group": "R-3", "property": "electric field gradients and quadrupole couplings", "method": {"name": "r²SCAN+U (U = 1 eV on Pu)", "program": "dft", "known_error": "In our tests on 74 crystals, none a known magnet or with a U, 83 quadrupole couplings lay typically 10% from the measured ones, but small ones can be far off, and in four salts with nearly degenerate d orbitals Fe's Mössbauer splittings were mostly 1.6 to 3 times too large."}, "notes": ["The gradients are for atoms at rest. Vzz is the tensor's principal value of largest size. A coupling is the size of eQVzz/h, for the isotope's tabulated quadrupole moment Q (Stone, IAEA, INDC(NDS)-0833, 2021).", "Spin–orbit coupling is left out, which can move the gradients at and beside Pu. In our tests it moved some heavy elements' by next to nothing, and Bi's in Bi₂Se₃ by over half.", "The remaining notes are on the crystal's structure and ground state.", "With spin–orbit coupling a gap in r²SCAN+U is usually too narrow, so it needn't be nearer the real one than the gap without.", "r²SCAN+U can choose the wrong magnetic order, or give one to a crystal that really has none."], "caution": "The crystal's structure or ground state is in some doubt; see the notes after the results.", "values": {"sites": {"Rb": {"Vzz_1e21_V_per_m2": -4.07, "asymmetry": 0.01, "isotope": "87Rb", "quadrupole_coupling_size_MHz": 13.1, "highest_NQR_line_MHz": 6.57}, "Li": {"Vzz_1e21_V_per_m2": 0.008, "asymmetry": 0.16, "isotope": "7Li", "quadrupole_coupling_size_MHz": 0.0073, "highest_NQR_line_MHz": 0.0037}, "Pu": {"Vzz_1e21_V_per_m2": null}, "Cl": {"Vzz_1e21_V_per_m2": 2.26, "asymmetry": 0.45, "isotope": "35Cl", "quadrupole_coupling_size_MHz": 4.47, "highest_NQR_line_MHz": 2.31}}}, "structure": {"cell": {"a": 6.685, "c": 23.569}, "sites": [["Rb", "3a", 0, 0, 0], ["Li", "6c", 0, 0, 0.1721], ["Pu", "3b", 0, 0, 0.5], ["Cl", "18f", 0.0008, 0.3477, 0.561]], "relaxed_in": "r²SCAN+U (U = 1 eV on Pu)", "starting_structure": "a calculated one from the Alexandria database"}, "ground_state": {"method": "r²SCAN+U", "program": "dft", "energy_above_hull_meV_per_atom": 34, "magnetic_order": "ferromagnetic", "kind_of_order_is_decided_in_this_method": false}, "notes_on_the_results": {"notes": ["In 10²¹ V/m², Vzz comes out as +18.0 (asymmetry 0.21) at Pu. That isn't given as a value, since the f shell may be partly filled, and this calculation can't be relied on for which of its orbitals are filled.", "By Löwdin's projections, Cl's p orbital along the axis of Vzz holds 1.82 electrons, and the two across it 1.88 each on average. These counts move charge from anions to cations, so they compare only between sites with like neighbours, and to about 0.03 electron. In our tests an imbalance of under 0.2 electron followed the gradient poorly.", "The gradients are those of the magnetic state, whose order, uneven filling of the orbitals or slight distortion can give a site a gradient or an asymmetry that the structure's symmetry forbids. Where it makes a site's atoms differ, the largest is given. Vzz runs from +1.39 to +2.26 at Cl. An NQR line leaves out the hyperfine field of that order, which would split it.", "The remaining notes are on the crystal's structure and ground state.", "The ground state's moments on plutonium are the spins alone, without the orbital moments that spin–orbit coupling brings. The real moments on plutonium, and their order, may be quite different, or they may vanish.", "The magnetic order is undecided, since the lowest states are too close to rank with confidence.", "An order of the f orbitals strains the crystal by up to 0.5% and shifts atoms by up to 0.01 Å, which is averaged out in the structure that is given.", "The electrons with a U may settle in several states, and this is the lowest that a search found in this cell."]}, "run_times": {"this_property": ["r²SCAN+U single point with electric field gradients (10 atoms, 144 k-points, spin-polarised): 71 s on 16 vCPUs (Intel Xeon).", "r²SCAN+U single point (10 atoms, 144 k-points, spin-polarised): 60 s on 16 vCPUs (Intel Xeon).", "Together these used 35 vCPU-minutes."]}}